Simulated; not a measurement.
{"formula": "Dy(OH)3", "space_group": "P6_3/m", "property": "Seebeck coefficient against doping and temperature", "of": {"carriers": "electrons"}, "method": {"name": "Boltzmann equation at a constant relaxation time, on HSE06's bands without spin–orbit coupling, as our own script fitted them to its levels and r²SCAN's", "program": "Our DFT code and BoltzTraP2 26.3.1", "known_error": "In our only tests with gaps over 1 eV in r²SCAN, on three oxides and TiCoSb, whose gaps reach 2.2 eV, it fell short of all 14 measured coefficients, typically by a third. Those tests were with spin–orbit coupling."}, "notes": ["BoltzTraP2 interpolated the bands from 72 k-points that symmetry leaves distinct, and misses further points near the edges by about 1 meV.", "Each mass is that of one parabolic band with as many electrons and the same conductivity or Seebeck coefficient.", "The values without an axis are for grains of all orientations side by side.", "While one sign of carrier conducts, the coefficient depends on how the relaxation time changes with energy, and not on its length. The second set of values has scattering in proportion to the density of states, which in doped crystals missed measurements by more, nearly always falling short, and sometimes had the wrong sign.", "The highest power factor is sought among the dopings of 10¹⁷ to 10²¹ per cm³ that give the coefficient the carriers' own sign, and leave the Fermi level within 0.5 eV of the gap.", "Doping only moves the Fermi level in the static crystal's bands, which is crude at 10²¹ per cm³. Phonon drag and polarons are left out, and whether the crystal can be so doped or so heated isn't calculated.", "The remaining notes are on the crystal's structure and ground state.", "Dy is calculated as trivalent, with its 4f electrons held in the core, so their moment and levels are left out. Its PAW file is pslibrary's, regenerated with an added f projector that was set by agreement with VASP.", "The gap in r²SCAN is usually too narrow, but the 4f levels that are left out, above all Pr's and Tb's, can really lie inside a wide gap, and make the real one narrower still."], "caution": "Some of these results are doubtful; see the notes after them.", "values": {"net_doping_per_cm3": [1e+18, 1e+19, 1e+20, 1e+21], "seebeck_coefficient_microvolt_per_K": {"300 K": [-419, -227, -77, null], "600 K": [-510, -314, -137, null], "900 K": [-564, -367, -181, -52]}, "seebeck_coefficient_with_scattering_by_density_of_states_microvolt_per_K": {"300 K": [-367, -181, -47, null], "600 K": [-457, -263, -93, null], "900 K": [-508, -312, -129, -4]}, "seebeck_coefficient_by_axis_microvolt_per_K": {"a": {"300 K": [-418, -226, -76, null], "600 K": [-509, -313, -136, null], "900 K": [-563, -366, -179, -45]}, "c": {"300 K": [-419, -227, -77, null], "600 K": [-511, -315, -139, null], "900 K": [-567, -370, -185, -63]}}, "conductivity_over_relaxation_time_1e18_per_ohm_m_s": {"300 K": [0.049, 0.48, 4.5, null], "600 K": [0.046, 0.46, 4.4, null], "900 K": [0.044, 0.43, 4.2, 29]}, "conductivity_over_relaxation_time_by_axis_1e18_per_ohm_m_s": {"a": {"300 K": [0.048, 0.47, 4.4, null], "600 K": [0.045, 0.45, 4.2, null], "900 K": [0.042, 0.42, 4.0, 27]}, "c": {"300 K": [0.051, 0.51, 4.8, null], "600 K": [0.049, 0.49, 4.7, null], "900 K": [0.047, 0.46, 4.5, 35]}}, "fermi_level_above_the_conduction_band_bottom_eV": {"300 K": [-0.06, 0.01, 0.13, null], "600 K": [-0.18, -0.05, 0.11, null], "900 K": [-0.32, -0.13, 0.08, 0.5]}, "conductivity_mass_in_electron_masses": {"300 K": [0.58, 0.58, 0.62, null], "600 K": [0.61, 0.61, 0.64, null], "900 K": [0.65, 0.65, 0.68, 0.96]}, "seebeck_mass_in_electron_masses": {"300 K": [0.56, 0.56, 0.57, null], "600 K": [0.57, 0.57, 0.58, null], "900 K": [0.58, 0.58, 0.58, 0.59]}, "highest_power_factor_over_relaxation_time_1e10_W_per_m_K2_s": {"300 K": 3.0, "600 K": 8.2, "900 K": 14}, "doping_at_that_power_factor_per_cm3": {"300 K": 3e+19, "600 K": 1e+20, "900 K": 2e+20}, "seebeck_coefficient_at_that_power_factor_microvolt_per_K": {"300 K": -137, "600 K": -137, "900 K": -144}, "gap_of_these_bands_eV": 5.5}, "structure": {"cell": {"a": 6.253, "c": 3.527}, "sites": [["Dy", "2c", "1/3", "2/3", 0.25], ["O", "6h", 0.3955, 0.0837, 0.25], ["H", "6h", 0.2762, 0.1381, 0.25]], "relaxed_in": "r²SCAN", "starting_structure": "a measured one from the Crystallography Open Database"}, "ground_state": {"method": "r²SCAN", "program": "our DFT code", "energy_above_hull_meV_per_atom": 0, "magnetic_order_without_4f_moments": "none"}, "notes_on_the_results": {"notes": ["The bands are r²SCAN's, corrected by a fit to HSE06's own levels at 60 k-points. Near the edges the fit misses a point that is left out of it by about 1 meV, on average.", "The bands have a gap of 5.50 eV, against a gap of 4.36 eV in r²SCAN. The 4f electrons of Dy are held in the core. That leaves out their moments, which would scatter the carriers, and their levels, which may lie in the gap and trap them.", "Within 0.3 eV of their bottom, the conduction bands have minima at Γ (one valley).", "These bands leave out spin–orbit coupling, which our DFT code can't give with the PAW files that we made to hold 4f in the core. It would change the coefficient wherever it splits or moves a band's edge. In VASP's r²SCAN, the bands have a gap of 4.32 eV with it, and a gap of 4.33 eV without.", "A null Seebeck coefficient at one doping is where the Fermi level would lie over 0.5 eV beyond the gap, which wasn't calculated.", "The remaining notes are on the crystal's structure and ground state.", "Learned potentials relaxed some other structures of this formula and put them higher, and DFT didn't calculate them, so one may still be lower."]}, "run_times": {"this_property": ["Our DFT code, r²SCAN single point with band energies, 3 runs (14 atoms, 112 k-points): from 4 s (bands at 12 k-points) to 9 s (bands at 44 k-points) on 4 vCPUs (AMD EPYC), summing to 18 s.", "Gaussian-process model of a hybrid's correction to the bands, 3 runs: 1 s each on 4 vCPUs (AMD EPYC), summing to 3 s.", "Our DFT code, HSE06 single point with band energies, 2 runs (14 atoms, 54 k-points, light settings): 87 s (bands at 20 k-points) and 2.1 min (bands at 28 k-points) on 16 vCPUs (AMD EPYC).", "BoltzTraP2, band interpolation and Boltzmann transport (14 atoms, 5 bands, 72 irreducible k-points): 4 s on 4 vCPUs (AMD EPYC).", "BoltzTraP2, band interpolation and search for valleys (14 atoms, 5 bands, 72 irreducible k-points): 2 s on 4 vCPUs (AMD EPYC).", "Together these used 59 vCPU-minutes."]}}